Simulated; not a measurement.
{"formula": "Rb2Zr(IO3)6", "space_group": "R-3", "property": "refractive index and optical absorption", "method": {"name": "r²SCAN by independent particles, moved to HSE06's gap, without excitons, local fields, phonons or spin–orbit coupling", "program": "dft", "known_error": "In our tests on 54 crystals with direct gaps over 1.2 eV, it missed the refractive index measured below the gap by 3% on average, while Abbe numbers were about a quarter too high, and absorption near the edge was often only half the measured."}, "notes": ["If p, d or f levels of I form a band edge, spin–orbit coupling mixes them, which can brighten a weak or forbidden transition, though not one that parity forbids.", "Coordinates of k are in the reciprocal axes of the conventional cell.", "The remaining notes are on the crystal's structure and ground state.", "The gap in r²SCAN is typically 20 to 30% too narrow, by our tests."], "caution": "Some of these results are doubtful; see the notes after them.", "values": {"refractive_index_at_long_wavelengths": 1.95, "electronic_permittivity": 3.8, "refractive_index_at_589_nm": 2.0, "refractive_index_at_589_nm_by_polarisation": {"across c": 1.97, "along c": 2.06}, "birefringence_at_long_wavelengths": 0.083, "birefringence_at_589_nm": 0.087, "abbe_number": 26, "onset_of_direct_absorption_at_1_per_μm_eV": 4.98, "onset_above_band_gap_eV": 0.26, "onset_of_direct_absorption_at_10_per_μm_eV": 5.0, "direct_absorption_at_589_nm_per_μm": 0, "efficiency_of_an_ideal_solar_cell_0.5_μm_thick_by_direct_absorption_percent": 0.0}, "structure": {"cell": {"a": 11.63, "c": 11.599}, "sites": [["Rb", "6c", 0, 0, 0.3335], ["Zr", "3a", 0, 0, 0], ["I", "18f", 0.0137, 0.3954, 0.7807], ["O", "18f", 0.0434, 0.5781, 0.3564], ["O", "18f", 0.0463, 0.1586, 0.1104], ["O", "18f", 0.0681, 0.5478, 0.122]], "relaxed_in": "r²SCAN", "starting_structure": "a measured one from the Crystallography Open Database"}, "ground_state": {"method": "r²SCAN", "program": "dft", "energy_above_hull_meV_per_atom": 0, "magnetic_order": "none"}, "notes_on_the_results": {"notes": ["Every transition is moved up by 0.93 eV, which makes the least direct gap 4.98 eV, as in HSE06. The band gap in HSE06 is 4.72 eV, and without phonons nothing is absorbed between the two.", "The transition across r²SCAN's least direct gap, at a point near k = (0.34, 0.44, 0.04), is weak: its Kane energy 2|p|²/m is 0.54 eV, as a mean over polarisations (0.69 across c and 0.23 along c). The first transition at that point whose mean Kane energy is 1 eV or more lies 0.22 eV higher. But absorption is strong just above that gap, so the transition across the least direct gap doesn't describe the edge.", "Up to 12 eV, the mean ε₂, smoothed by 0.1 eV, has peaks of 4.3 at 5.4 eV, 5.0 at 6.8 eV and 3.4 at 9.3 eV.", "Spin–orbit coupling, which is left out, narrows the least direct gap by 0.08 eV, and may move the onsets by as much.", "The onsets share the error of HSE06's gap. In our tests on crystals other than halides to which it gave 4 to 6 eV, HSE06 missed 14 measured band gaps by 0.4 eV on average, nearly always too narrow, and 28 edges of absorption by as much, either way."]}, "run_times": {"this_property": ["HSE06 single point with band energies (27 atoms, 3×3×3 k-mesh, bands at 4 k-points): 47 s on 16 vCPUs (AMD EPYC).", "r²SCAN single point with independent-particle optics, 2 runs (27 atoms, 54 k-points): 44 s (1 k-point for the optics, 56 empty bands) and 19 min (97 empty bands, k·p interpolation between the k-points) on 4 vCPUs (AMD EPYC).", "Together these used 91 vCPU-minutes."]}}